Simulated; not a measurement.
{"title": "On LiF(100), Ga(CH₃)₃ hands one CH₃ to one Li atom, and leaves with one of the surface's halogen atoms", "sort": "barrier of a ligand exchange", "process": "A model of a step in thermal atomic layer etching. Materials and reagents are varied systematically, so this pair needn't be a known or workable etch.", "equation": "F* + Ga(CH₃)₃ → CH₃* + GaF(CH₃)₂", "notation": "A star marks what is bound to the surface. Each gas is the one written molecule, though some would condense or form dimers, as those of Al and Ga do strongly.", "surface": "LiF(100). The reacting atom is one of the top Li atoms, chosen for its low coordination. It starts with 5 F as neighbours, of which no F is terminal. Only paths that hand the ligand to that atom were searched.", "series": [{"series": "On fluorides and fluorinated surfaces, Ga(CH₃)₃ hands one CH₃ to a metal atom, and leaves with one of the surface's halogen atoms", "what_changes": "the surface", "here": "LiF(100)"}, {"series": "On LiF(100), a reagent hands one CH₃ to one Li atom, and leaves with one of the surface's halogen atoms", "what_changes": "the reagent", "here": "Ga(CH₃)₃"}, {"series": "On LiF(100), M(CH₃)₃ hands one CH₃ to one Li atom, and leaves with one of the surface's halogen atoms", "what_changes": "the central atom M", "here": "Ga"}, {"series": "On LiF(100), GaL₃ hands one L to one Li atom, and leaves with one of the surface's halogen atoms", "what_changes": "the ligand L", "here": "CH₃"}], "method": {"slab": "The slab was cut from the crystal, at r²SCAN+rVV10's lattice, as a stoichiometric and nonpolar one whose ending the learned potential PET-MAD chose. Both its sides were relaxed in r²SCAN+rVV10 before its lowest atoms were held. For this record DFT relaxed all but the 60 held atoms of the slab's 150 (Li₇₅F₇₅), in a periodic cell of 11.58 by 11.58 Å at 118° (1.18 nm²) that is 25 Å high.", "dft": "Plane-wave PAW DFT, with a cutoff of 570 eV (around which the plane waves fade out), the Γ point alone, Gaussian smearing of 0.02 eV and a dipole correction. Each gas is one molecule in a box, at the same cutoff. Structures were converged on r²SCAN+rVV10's own forces, to 0.03 eV/Å unless a doubt says otherwise, by our optimiser, in which a learned potential only chooses the next point. Each energy is then a single point with a search for lower electronic states, magnetic ones included. The values in HSE06-D3(BJ), rev-vdW-DF2, RPBE and ωB97M-V are such single points on r²SCAN+rVV10's structures, and not those methods' own minima or saddles. RPBE has no dispersion term, so can put a state that dispersion binds, as it does a large adsorbed molecule, far too high.", "search": "Paths were searched with the potential PET-MAD (PET-MAD-S 1.6, learned from r²SCAN without spin), with D3(BJ) added. From 48 choices of reacting atoms it relaxed 160 poses with the bonds half made, tried to climb from 18 of them to saddles, and drove the bonds from 20 other starts, and found 20 paths, repeats included. The choices were of these sorts: Ga goes to a bridging F of the same Li atom; Ga goes to a bridging F that isn't bonded to that Li atom. 2 of the lowest paths were then tried in DFT. The record gives one that runs downhill from the gas if there is one, and otherwise the lowest, preferring those without side reactions. A lower path, or another reaction altogether, may exist. Any barrier between the gas and the path's start wasn't searched for in DFT. Where a path's products lie above its saddle, it was ranked mostly by their energy in the potential. The potential also searched for deeper bound states, from about 30 starts in which the ligand had already passed. By the potential, none was deep enough for its rise to the products to exceed the path's largest.", "warnings": "The optimiser's points go through the program's interface for dynamics, which can warn of a trajectory's energy whenever the search jumps to an unrelated structure. A real change of electronic state at a given structure shows against its single point, and is then listed as a doubt."}, "known_errors": ["This sort missed our check against the temperatures at which chlorosilanes begin to exchange Cl for F on fluoride powders, which tests only an order. Over 14 cases, the path's highest point over the free reagent in r²SCAN+rVV10 put 16 of 22 like pairs (73%) in the measured order, where the mark was 75% and chance gives 50%. No other reagent or sort of surface was tested. Si(CH₃)₄, which doesn't react, lay above SiCl₄ on 5 of the 5 fluorides that have both values, where the mark was 5 of 6. No single step's measured barrier was found.", "A search with twice the effort and another seed led DFT to a highest saddle or a product over 0.1 eV lower in 8 of 28 repeated cases (by up to 1.19 eV), and to another sort of outcome in 3. On bare oxides alone, it found a lower one in 4 of 7. A finer k-mesh changed 14 cases' energies by 0.003 eV on average (0.4% of their mean size), and by at most 0.01.", "Molecules and crystals passed our check of the changes between like cases, against measured or tabulated enthalpies, which include the vibrations that these energies lack. r²SCAN+rVV10's mean errors, with their shares of the enthalpies' mean size, were 0.17 eV (5%) for 19 sublimations of halides, 0.10 eV (9%) for 13 gaseous dimers and adducts, 0.31 eV (33%) for 9 gas reactions that each exchange two to four F for Cl (half of it from InF₃ alone) and 0.33 eV (35%) for 4 reactions that form gaseous acetylacetonates. In the first two groups its values mostly lie above the enthalpies. On r²SCAN+rVV10's structures the four shares were 4, 8, 50 and 52% in HSE06-D3(BJ); 11, 10, 39 and 46% in rev-vdW-DF2; 43, 42, 41 and 53% in RPBE; 4, 5, 35 and 24% in ωB97M-V.", "Energies are electronic ones, extrapolated to no smearing, with no zero-point, thermal or entropy terms and no spin–orbit coupling. They hold for this slab and coverage, and the slab's size wasn't varied for this case."], "doubts": ["Some of these results are doubtful; see the notes after them."], "reacting_bonds": {"site_and_mechanism": "Ga goes to a bridging F that isn't bonded to that Li atom", "bonds_to_form": ["C160–Li52", "Ga151–F121"], "bonds_to_break": ["Ga151–C160"]}, "outcome": "No saddle was found. The atoms were dragged into the product's bonding, and fell out of it when they were let go. So as far as it was followed, the step needs only the rise to the products apart. The rest of the way to the gas wasn't calculated.", "values": [{"quantity": "rise with no saddle", "definition": "The energy of the products apart less that of the path's start. r²SCAN+rVV10 found no saddle on the way. The other methods didn't test for one.", "eV": {"r²SCAN+rVV10": 3.03, "HSE06-D3(BJ)": 3.13, "rev-vdW-DF2": 2.77, "RPBE": 2.01, "ωB97M-V": 2.96}, "agreement": "The slab's 4 methods with dispersion span 0.36 eV, or 12% of r²SCAN+rVV10's value."}, {"quantity": "largest rise", "definition": "Each method's own largest rise from one state to a later one, between the reactants and the products, among the states that it calculated. In r²SCAN+rVV10 it's from the path's start to the products apart.", "eV": {"r²SCAN+rVV10": 3.03, "HSE06-D3(BJ)": 3.13, "rev-vdW-DF2": 2.77, "RPBE": 2.26, "ωB97M-V": 2.96}, "agreement": "The slab's 4 methods with dispersion span 0.36 eV, or 12% of r²SCAN+rVV10's value."}, {"quantity": "adsorption energy", "definition": "The energy of the path's start less that of the reactants apart. It's negative where the gas binds. That state is a chemically bound adduct, with Ga151–F121 formed. Only places near the reacting sites were searched.", "eV": {"r²SCAN+rVV10": -0.79, "HSE06-D3(BJ)": -0.95, "rev-vdW-DF2": -0.55, "RPBE": 0.25, "ωB97M-V": -0.71}, "agreement": "The slab's 4 methods with dispersion agree on the sign, and span 0.40 eV, or 51% of r²SCAN+rVV10's value. RPBE, without dispersion, has the opposite sign to r²SCAN+rVV10."}, {"quantity": "reaction energy", "definition": "The energy of the products apart less that of the reactants apart. It's negative where the step releases energy. The surface after was relaxed from this path's end, and may not be in its lowest form.", "eV": {"r²SCAN+rVV10": 2.24, "HSE06-D3(BJ)": 2.18, "rev-vdW-DF2": 2.22, "RPBE": 2.26, "ωB97M-V": 2.24}, "agreement": "The slab's 4 methods with dispersion agree on the sign, and span 0.06 eV, or 3% of r²SCAN+rVV10's value. RPBE, without dispersion, has the same sign as r²SCAN+rVV10."}], "notes": ["Once the gas had left, the ligand moved to another atom, from Li52 to Li46, Li47, Li49 and Li53."], "states": {"about": "All of these are r²SCAN+rVV10's, unless a key names another method. An atom's number is its place in the cell, and a bonded neighbour is any atom within about 1.3 times the sum of the covalent radii, which at a saddle can be a mere contact. Energies count from the surface before the step, with any arriving gas far away. Stiff vibrations are the harmonic ones above 1300 cm⁻¹, of the atoms around the reacting bonds alone. A slab's gap and edges are those of the whole thin slab at its k-points, surface states and underside included, so they aren't the material's own. Where a molecule has no bound empty level, its LUMO is a state of its box. The dipole is the whole cell's, and is positive where its positive end is on top.", "in_order": [{"state": "the surface before the step", "is": "a minimum", "bonded_neighbours_Å": {"Li52": "F110 1.95, F129 1.99, F124 1.99, F122 1.99, F123 1.99", "F121": "Li47 1.98, Li49 1.99, Li46 1.99, Li53 1.99, Li48 2.00"}, "bader_charges_e": {"Li52": 0.92, "F121": -0.91}, "gap_eV": {"r²SCAN+rVV10": 7.77, "HSE06-D3(BJ)": 8.75}, "band_edges_from_the_vacuum_eV": {"r²SCAN+rVV10": {"highest_filled": -8.18, "lowest_empty": -0.41}, "HSE06-D3(BJ)": {"highest_filled": -9.27, "lowest_empty": -0.53}}, "dipole_e_Å": -0.02}, {"state": "the arriving gas", "is": "a molecule of GaC₃H₉", "lengths_Å": {"Ga151–C160": 1.96}, "stiff_vibrations_per_cm": [1450, 1454, 3022, 3090, 3118], "bonded_neighbours_Å": {"Ga151": "C152 1.96, C160 1.96, C156 1.96", "C160": "H162 1.09, H161 1.09, H163 1.09, Ga151 1.96"}, "bader_charges_e": {"Ga151": 1.31, "C160": -0.41}, "homo_lumo_gap_eV": {"r²SCAN+rVV10": 5.43, "HSE06-D3(BJ)": 6.16}}, {"state": "the path's start", "is": "a minimum", "energy_eV": -0.79, "lengths_Å": {"C160–Li52": 3.75, "Ga151–F121": 2.15, "Ga151–C160": 1.98}, "stiff_vibrations_per_cm": [1453, 1467, 3017, 3080, 3111], "bonded_neighbours_Å": {"Li52": "F110 1.96, F129 1.98, F122 1.98, F123 1.99, F124 2.00", "F121": "Li53 2.07, Li49 2.07, Li46 2.08, Li47 2.08, Li48 2.33, Ga151 2.15", "Ga151": "C156 1.97, C160 1.98, C152 1.98, F121 2.15", "C160": "H161 1.09, H162 1.09, H163 1.09, Ga151 1.98"}, "bader_charges_e": {"Li52": 0.92, "F121": -0.89, "Ga151": 1.38, "C160": -0.43, "sum over the atoms from the gas": -0.05}, "gap_eV": {"r²SCAN+rVV10": 5.44, "HSE06-D3(BJ)": 5.9}, "dipole_e_Å": -0.28}, {"state": "the path's end", "is": "no minimum, but the point to which the atoms were dragged", "energy_eV": 0.66, "lengths_Å": {"C160–Li52": 2.37, "Ga151–F121": 2.0, "Ga151–C160": 2.62}, "other_bonds_since_the_reactants": "Li52–H161 and Li52–H162 formed, and Li48–F121 and Li52–F110 parted"}, {"state": "the surface after the step", "is": "a minimum", "lengths_Å": {"C160–Li52": 4.57}, "stiff_vibrations_per_cm": [1446, 1520, 2917, 2957, 2967], "bonded_neighbours_Å": {"Li52": "F110 1.96, F124 1.96, F129 1.98, F122 1.99, F123 2.00", "C160": "H162 1.10, H161 1.11, H163 1.11, Li53 2.31, Li46 2.31, Li47 2.34, Li49 2.34"}, "bader_charges_e": {"Li52": 0.92, "C160": -0.63}, "gap_eV": {"r²SCAN+rVV10": 4.6, "HSE06-D3(BJ)": 5.08}, "band_edges_from_the_vacuum_eV": {"r²SCAN+rVV10": {"highest_filled": -5.26, "lowest_empty": -0.66}, "HSE06-D3(BJ)": {"highest_filled": -5.85, "lowest_empty": -0.77}}, "dipole_e_Å": -0.18, "other_bonds_since_the_reactants": "Li46–C160, Li46–H161, Li47–C160, Li49–C160, Li53–C160 and Li53–H162 formed"}, {"state": "the leaving gas", "is": "a molecule of GaC₂H₆F", "lengths_Å": {"Ga151–F121": 1.77}, "bonded_neighbours_Å": {"F121": "Ga151 1.77", "Ga151": "F121 1.77, C156 1.94, C152 1.94"}, "bader_charges_e": {"F121": -0.76, "Ga151": 1.49}, "homo_lumo_gap_eV": {"r²SCAN+rVV10": 5.88, "HSE06-D3(BJ)": 6.65}}]}, "structures": {"about": "Positions in Å of the reacting groups and the atoms that hold them, with the vacuum along +z. The minima and saddles are r²SCAN+rVV10's. The slab is periodic in its plane, so two bonded atoms may be printed a cell apart.", "the path's start": "Li46 9.24 3.80 13.96; Li47 9.94 1.00 13.96; Li48 8.17 2.04 11.93; Li49 7.12 0.27 14.00; Li52 5.79 5.80 13.93; Li53 6.41 3.11 14.00; F110 5.79 5.79 11.97; F121 8.17 2.04 14.26; F122 6.81 7.50 13.98; F123 4.75 4.10 13.96; F124 7.51 4.78 13.96; F129 4.09 6.82 13.98; Ga151 7.99 1.99 16.40; C152 7.39 0.13 16.68; H153 6.43 -0.11 16.22; H154 8.12 -0.62 16.37; H155 7.25 0.01 17.76; C156 9.86 2.44 16.85; H157 10.17 3.42 16.49; H158 9.94 2.46 17.94; H159 10.58 1.70 16.48; C160 6.61 3.39 16.68; H161 6.93 4.39 16.38; H162 5.64 3.17 16.22; H163 6.43 3.42 17.76", "the surface after the step": "Li46 9.21 3.79 13.97; Li47 4.47 11.23 13.99; Li48 8.18 2.05 11.91; Li49 7.12 0.31 13.98; Li52 5.79 5.80 13.93; Li53 6.45 3.10 13.97; F110 5.79 5.79 11.97; F122 6.81 7.51 13.98; F123 4.77 4.09 13.98; F124 7.49 4.81 13.96; F129 4.09 6.80 13.98; C160 8.17 2.07 15.11; H161 8.92 2.68 15.64; H162 7.25 2.36 15.66; H163 8.37 1.08 15.56"}, "notes_on_the_results": {"doubts": ["The path was followed only to where the leaving halogen is still bonded to the surface, so a saddle may follow, and the rise may be larger."]}, "run_times": ["search for a molecule's low forms with the learned potential OrbMol-v2, 2 runs (10 to 13 atoms): 24 to 27 s each on 8 vCPUs (AMD EPYC).", "search for the step's paths with the learned potential PET-MAD and D3(BJ) (163 atoms): 1,800 s on 16 vCPUs (AMD EPYC).", "r²SCAN+rVV10 relaxation, with the learned potential PET-MAD choosing the steps, 7 runs (150 to 163 atoms): 24 to 205 s each on 16 vCPUs (AMD EPYC, Intel Xeon).", "r²SCAN+rVV10 single point, with a search for lower electronic states, 9 runs (150 to 163 atoms): 33 to 157 s each on 16 vCPUs (AMD EPYC, AMD EPYC 9755, Intel Xeon).", "r²SCAN+rVV10 relaxation of a molecule in the DFT code, with the learned potential PET-MAD choosing the steps, 3 runs (10 to 13 atoms): 33 to 40 s each on 8 vCPUs (AMD EPYC, Intel Xeon).", "r²SCAN+rVV10 single point of a molecule in the DFT code, with a search for lower electronic states, 5 runs (10 to 13 atoms): 36 to 49 s each on 8 vCPUs (AMD EPYC, Intel Xeon).", "r²SCAN+rVV10 search for saddles and their ends in the DFT code, with the learned potential PET-MAD choosing the steps (163 atoms): 1,933 s on 16 vCPUs (Intel Xeon).", "rev-vdW-DF2 single point of a molecule in the DFT code, with a search for lower electronic states, 4 runs (10 to 13 atoms): 23 to 47 s each on 8 vCPUs (AMD EPYC, Intel Xeon).", "RPBE single point of a molecule in the DFT code, with a search for lower electronic states, 4 runs (10 to 13 atoms): 14 to 26 s each on 8 vCPUs (AMD EPYC, Intel Xeon).", "HSE06-D3(BJ) single point of a molecule in the DFT code, with a search for lower electronic states, 3 runs (10 to 13 atoms): 41 to 46 s each on 8 vCPUs (AMD EPYC, Intel Xeon).", "ωB97M-V single point of a molecule in the DFT code, with a search for lower electronic states, 2 runs (10 to 13 atoms): 85 to 128 s each on 8 vCPUs (AMD EPYC, Intel Xeon).", "rev-vdW-DF2 single point, with a search for lower electronic states, 3 runs (150 to 153 atoms): 28 to 48 s each on 16 vCPUs (AMD EPYC).", "RPBE single point, with a search for lower electronic states, 3 runs (150 to 153 atoms): 17 to 47 s each on 16 vCPUs (AMD EPYC, Intel Xeon 6975P-C).", "HSE06-D3(BJ) single point, with a search for lower electronic states (150 atoms): 15 s on one H100.", "ωB97M-V single point, with a search for lower electronic states (150 atoms): 19 s on one H100.", "rev-vdW-DF2 single points on 2 structures in the DFT code, with a search for lower electronic states (163 atoms): 346 s on 16 vCPUs (Intel Xeon).", "RPBE single points on 2 structures in the DFT code, with a search for lower electronic states (163 atoms): 90 s on 16 vCPUs (Intel Xeon 6975P-C).", "HSE06-D3(BJ) single points on 2 structures in the DFT code, with a search for lower electronic states (163 atoms): 29 s on one H100.", "ωB97M-V single points on 2 structures in the DFT code, with a search for lower electronic states (163 atoms): 52 s on one H100.", "r²SCAN+rVV10 force constants by finite differences in the DFT code, 3 runs (150 to 163 atoms): 1,027 to 2,045 s each on 16 vCPUs (Intel Xeon).", "r²SCAN+rVV10 force constants by finite differences in the DFT code, 2 runs (10 to 13 atoms): 134 to 622 s each on 8 vCPUs (AMD EPYC, Intel Xeon).", "search for bound states with the learned potential PET-MAD and D3(BJ) (163 atoms): 406 s on 16 vCPUs (AMD EPYC).", "HSE06-D3(BJ) single point, with a search for lower electronic states (150 atoms): 21 s on one H200.", "ωB97M-V single point, with a search for lower electronic states (150 atoms): 25 s on one H200.", "search for low forms with the learned potential PET-MAD and D3(BJ) (153 atoms): 1,147 s on 16 vCPUs (Intel Xeon).", "HSE06-D3(BJ) single point, with a search for lower electronic states (153 atoms): 600 s on 16 vCPUs (Intel Xeon).", "ωB97M-V single point, with a search for lower electronic states (153 atoms): 448 s on 16 vCPUs (AMD EPYC).", "r²SCAN+rVV10 relaxation of a molecule in the DFT code, with the learned potential OrbMol-v2 choosing the steps, 2 runs (10 to 13 atoms): 18 to 20 s each on 16 vCPUs (AMD EPYC).", "HSE06-D3(BJ) single point of a molecule in the DFT code, with a search for lower electronic states (13 atoms): 14 s on one H200.", "ωB97M-V single point of a molecule in the DFT code, with a search for lower electronic states, 2 runs (10 to 13 atoms): 19 to 20 s each on one H200.", "a run of the DFT code that needed more memory (10 atoms): 65 s on 8 vCPUs (AMD EPYC)."]}